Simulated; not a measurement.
{"formula": "Na3Sr3GaP4", "space_group": "P6_3mc", "property": "surface energy and band edges", "of": {"face": "(1 0 -1 1)", "terminations": ["Na, with Na at 0.20 Å and Sr at 0.30 Å beneath it as cut", "P, with Na2Sr3P at 0.69 Å, P at 1.42 Å and P at 1.53 Å beneath it as cut"]}, "method": {"name": "r²SCAN+rVV10 on a slab, with HSE06 for the band edges that are marked so", "program": "dft", "known_error": "We haven't tested such a face's values against measurement."}, "notes": ["The surface stress is rough: in our test on one face of a metal, it went from 0.8 to 1.9 N/m with the mesh and the thickness.", "The cut breaks 8.8 Sr–P (3.11 to 3.20 Å), 4.9 Na–P (2.86 to 3.24 Å) and 1.0 Ga–P (2.41 Å) bonds per nm², for the two new faces together.", "The slab's two sides differ, so its energy and stress are their means, and any pair of numbers is in the order of the terminations.", "The slab is bare and stoichiometric. A learned potential (PET-OMat) chose its cut and starting positions, from which r²SCAN+rVV10 relaxed it, with its middle held. A reconstruction may have been missed."], "caution": "Some of these results are doubtful; see the notes after them.", "structure": {"cell": {"a": 9.335, "c": 7.356}, "sites": [["Na", "6c", 0.1342, 0.8658, 0], ["Sr", "6c", 0.4775, 0.5225, 0.3311], ["Ga", "2b", "1/3", "2/3", 0.7061], ["P", "2b", "1/3", "2/3", 0.0445], ["P", "6c", 0.1904, 0.8096, 0.6117]], "relaxed_in": "r²SCAN+rVV10", "starting_structure": "a measured one from the Crystallography Open Database", "slab": {"atoms": 66, "thickness_A": 16.3, "surface_cell": {"a": 9.33, "b": 11.88, "gamma": 66.9}}}, "values": {"mean_surface_energy_J_per_m2": 0.86, "ionisation_energy_eV": null, "electron_affinity_eV": null, "mean_tensile_surface_stress_averaged_over_directions_N_per_m": 0.3, "outer_atoms_move_out_from_slab_middle_A": [{"Na": -0.89}, {"P": -0.28}]}, "ground_state": {"method": "r²SCAN+rVV10", "program": "dft", "energy_above_hull_meV_per_atom": 0, "magnetic_order": "none"}, "notes_on_the_results": {"notes": ["Once relaxed, the slab seems to have an electric field inside, which tilts its levels from one face to the other. So its levels are unreliable, and aren't given as values.", "Relaxing moves Na atoms by up to 1.3 Å, so the values are of a face that has rearranged, and may no longer end as it was cut.", "The slab has no gap, because its faces have states of their own or charge passes between them. Moments or a larger reconstruction could open a gap and lower the energy.", "Another cut of this face, which the learned potential puts about as low or lower, wasn't calculated to the end or failed a check.", "The remaining notes are on the crystal's structure and ground state.", "At its size, the gap in r²SCAN+rVV10 is typically 20 to 40% too narrow, by our tests, and can be under half the real one."]}, "run_times": {"this_property": ["The learned potential PET-OMat, first guess at the structure, which DFT may not use (22 atoms): 10 s on 4 vCPUs (AMD EPYC).", "The learned potential PET-OMat, screening and relaxations of candidate slabs, 3 runs (at most 128 atoms): from 1.8 min (1 face) to 4.6 min (12 faces) on 16 vCPUs, summing to 9.4 min.", "r²SCAN+rVV10 relaxation in a fixed cell (44 atoms, 6 k-points, cell with vacuum, 4 steps): 46 s on 4 vCPUs (AMD EPYC 9R45).", "r²SCAN+rVV10 single point, 2 runs: 14 s (22 atoms, 3×3×3 k-mesh) and 58 s (44 atoms, 9 k-points, cell with vacuum) on 4 vCPUs (Intel Xeon 6975P-C).", "r²SCAN+rVV10 single point (44 atoms, 30 k-points): 17 s on 16 vCPUs (AMD EPYC).", "r²SCAN+rVV10 relaxation in a fixed cell, 8 runs (cell with vacuum): from 24 s (44 atoms, 4 k-points, 6 steps) to 4.1 min (132 atoms, 6 k-points, 6 steps) on 16 vCPUs (AMD EPYC), summing to 12 min.", "r²SCAN+rVV10 single point, 23 runs: from 15 s (22 atoms, 324 k-points) to 11 min (132 atoms, 24 k-points, cell with vacuum) on 16 vCPUs, summing to 51 min.", "r²SCAN+rVV10 single point, 5 runs: from 21 s (22 atoms, 45 k-points) to 46 s (22 atoms, 60 k-points) on 4 vCPUs (AMD EPYC), summing to 2.6 min.", "r²SCAN+rVV10 single point with band energies, 3 runs (cell with vacuum): from 42 s (66 atoms, 9 k-points, bands at 6 k-points) to 6.0 min (132 atoms, 6 k-points, bands at 14 k-points) on 16 vCPUs (AMD EPYC), summing to 8.2 min.", "r²SCAN+rVV10 single point with band energies, 2 runs (22 atoms, bands at 1 k-point): 19 s (3×3×3 k-mesh) and 22 s (36 k-points) on 4 vCPUs (AMD EPYC).", "HSE06 single point (22 atoms, 36 k-points): 22 s on 32 vCPUs (AMD EPYC).", "HSE06 single point, 3 runs (44 atoms, cell with vacuum): from 42 s (4 k-points) to 3.2 min (9 k-points) on 16 vCPUs (AMD EPYC), summing to 6.0 min.", "Together these used 24 vCPU-hours.", "These runs were for 5 cuts of its faces together."]}}